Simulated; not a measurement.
{"formula": "Hf2AuZn2", "space_group": "P4/mbm", "property": "optical response and colour of a metal", "method": {"name": "r²SCAN", "program": "dft", "known_error": "In our tests on 21 metals, its reflectance near 633 nm missed the measured one by 4 percentage points in the median, but by 19 to 28 in copper, TiN and AuAl₂, and in an earlier test by 38 in VN."}, "notes": ["The spectrum is that of independent particles, without local fields or spin–orbit coupling. The free electrons' damping isn't calculated, but taken as 0.1 eV. The transitions between bands are smeared by 0.1 eV, and their lifetimes, which would smooth peaks and dips, are left out.", "A reflectance is a flat surface's at normal incidence, and the colour is that of its mirror reflection in daylight. They and ε are means over polarisations. The film is free-standing and has that mean ε, and the sunlight is AM1.5G. The sphere is far smaller than the wavelength, and a value for a range is a mean over photon energy.", "r²SCAN puts the filled d bands of Au too high, so any transitions from them begin too low, in a true metal by some tenths of an eV.", "The lowest plasmon is taken as the first energy at which ε₁ rises through zero with an ε₂ under 2, or under 5 if that zero is sharp. The strongest peak of energy loss can lie far higher. Over 8 eV ε₁ often grazes zero, so the plasmon can be many eV wide, and another zero could have counted. Its energy hasn't been tested against measurement."], "structure": {"cell": {"a": 6.639, "c": 3.969}, "sites": [["Hf", "4g", 0.1697, 0.6697, 0], ["Au", "2b", 0, 0, 0.5], ["Zn", "4h", 0.3704, 0.8704, 0.5]], "relaxed_in": "r²SCAN", "starting_structure": "a calculated one from the Alexandria database"}, "values": {"unscreened_plasma_energy_of_free_electrons_eV": 3.09, "least_unscreened_plasma_energy_over_polarisations_eV": 2.33, "polarisation_of_plasmon_and_onset": "along c", "lowest_plasmon_eV": 14.59, "interband_onset_eV": null, "reflectance_percent": {"450 nm": 47, "550 nm": 50, "633 nm": 48, "650 nm": 49}, "permittivity_at_633_nm": {"ε1": 6.0, "ε2": 19}, "interband_ε2": {"0.5 eV": 50, "0.75 eV": 29, "1 eV": 24, "1.25 eV": 22, "1.5 eV": 20, "2 eV": 19, "3 eV": 13, "5 eV": 9.3}, "colour_CIELAB": {"L*": 76, "a*": -3, "b*": 2, "C*": 3}, "sunlight_absorbed_by_an_opaque_piece_percent": 47, "daylight_through_a_10_nm_film_percent": 22, "width_of_hyperbolic_range_eV": 0.0, "absorption_of_a_small_sphere_in_water_um2_per_um3": {"400 to 700 nm": 15, "700 to 1350 nm": 6.0}, "mean_interband_ε2_from_800_to_2500_nm": 26}, "ground_state": {"method": "r²SCAN", "program": "dft", "energy_above_hull_meV_per_atom": 29, "magnetic_order": "none"}, "notes_on_the_results": {"notes": ["The free electrons' plasma energy is 3.09 eV (2.3 across c and 4.2 along c). The plasmon is given for light polarised along c, where the crystal conducts best. That polarisation's ε₁ first rises through zero at 1.95 eV, but with an ε₂ of 8.1 that is too damped to count as a plasmon. The lowest zero that is sharp, or has little loss, is the plasmon at 14.59 eV.", "Up to 8 eV, the mean ε₂ of the transitions between bands has a local peak of 12 at 6.2 eV. For light polarised along c, the ε₂ of the transitions between bands is already over 1 at 0.3 eV, the lowest energy that is looked at, so no onset is given. A clear window, in which it stays under 1 just above the plasmon, is looked for only where the plasmon lies under 5 eV.", "At 633 nm, by axis, ε is 9.0 + 24i across c and 0.18 + 8.0i along c. Depending on the polarisation, it reflects 53% across c and 38% along c, a contrast of 15 points.", "Between 0.5 and 5 eV, a small sphere of it in water absorbs with its most prominent peak at 4.24 eV, where its cross-section for each volume is 43 μm² per μm³ and ε is 0.34 + 6.5i for the polarisation that absorbs most. The sphere's plasmon needs ε₁ near −3.5 and a small ε₂.", "From 2.22 eV to 3.64 eV, ε₁ is negative for one polarisation and positive for another, and that is the widest of several such stretches. But to count as hyperbolic it has to be larger in size than ε₂ in both, and no such range is 0.05 eV wide. Within that stretch it comes nearest at 2.60 eV, where ε is −4.8 + 16i across c and 5.5 + 9.5i along c."]}, "run_times": {"this_property": ["r²SCAN single point with independent-particle optics (10 atoms, 350 k-points, 175-point k-mesh for the optics, 168 bands, k·p interpolation between the k-points): 73 s on 4 vCPUs (AMD EPYC)."]}}